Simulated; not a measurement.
{"formula": "Tl4OF2", "space_group": "I-42m", "property": "spin–orbit splittings at the band edges", "method": {"name": "r²SCAN with spin–orbit coupling", "program": "dft", "known_error": "In our tests on 11 semiconductors with no atom heavier than tellurium, r²SCAN's split-off energies were typically 5% under the measured ones (in Carrier and Wei, arXiv:cond-mat/0403409), while its gaps are usually too narrow, and its spin splittings have had only one test against measurement (Sakano et al., arXiv:1205.3005)."}, "notes": ["The bands, and so the gap, were made self-consistent with spin–orbit coupling, with no atom moved.", "Coordinates of k are in the reciprocal axes of the conventional cell.", "The remaining notes are on the crystal's structure and ground state.", "The gap in r²SCAN+rVV10 is typically 20 to 30% too narrow, by our tests."], "caution": "The crystal's structure or ground state is in some doubt; see the notes after the results.", "values": {"r²SCAN_gap_without_the_coupling_eV": 1.26, "r²SCAN_gap_with_the_coupling_eV": 1.2, "valence_top_at": "near k = (0.5, 0, 0.33)", "conduction_bottom_at": "near k = (0.01, 0, 0.83)", "valence_spin_splitting_meV": 6, "valence_spin_splitting_coefficient_α_eV_Å": "under 0.05", "conduction_spin_splitting_meV": 5}, "structure": {"cell": {"a": 6.566, "c": 7.297}, "sites": [["Tl", "8i", 0.2517, 0.2517, 0.4132], ["O", "2a", 0, 0, 0], ["F", "4d", 0, 0.5, 0.25]], "relaxed_in": "r²SCAN+rVV10", "starting_structure": "a calculated one from the Alexandria database"}, "ground_state": {"method": "r²SCAN+rVV10", "program": "dft", "energy_above_hull_meV_per_atom": 106, "magnetic_order": "none"}, "notes_on_the_results": {"notes": ["Without the coupling, neither edge is a threefold level that lies clear of the other bands, so no split-off energy is given.", "Spins at the valence edge: the band's two branches lie 5.8 meV apart. The edge lies 0.143 Å⁻¹ from the zone-boundary point k = (0.5, 0, 0.5), where time reversal makes them meet, and under 1 meV higher than the band there. Near that point they have no splitting that is linear in k, or one with a coefficient under 0.05 eV Å. The fit gives about 0.032, which is too small to be resolved here.", "Spins at the conduction edge: the band's two branches lie 5.2 meV apart. The edge lies 0.144 Å⁻¹ from the zone-boundary point k = (0, 0, 1), where time reversal makes them meet, and 40 meV lower than the band there. That is more than the splitting, so the edge has been moved by something else, and no linear coefficient describes it. Close to that point the band's branches part by 2αk, with α of 0.26 eV Å across [0 0 1] and next to nothing along it, which doesn't count as the edge's.", "The remaining notes are on the crystal's structure and ground state.", "The crystal's relaxation moved far from the starting structure."]}, "run_times": {"this_property": ["r²SCAN single point, 2 runs (7 atoms): 8 s (4×4×4 k-mesh) and 10 s (256 k-points) on 4 vCPUs (Intel Xeon).", "r²SCAN single point with band energies, 5 runs (7 atoms, 4×4×4 k-mesh): from 6 s (bands at 6 k-points) to 12 s (bands at 26 k-points) on 4 vCPUs (Intel Xeon), summing to 47 s.", "r²SCAN+SOC single point with band energies (7 atoms, 4×4×4 k-mesh, with a search for the band edges over many further k-points): 12 s on 16 vCPUs (Intel Xeon).", "Together these used 7.5 vCPU-minutes."]}}